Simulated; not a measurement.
{"formula": "Fe2RuZnN", "space_group": "P4/mmm", "property": "optical response and colour of a metal", "method": {"name": "r²SCAN", "program": "dft", "known_error": "In our tests on 21 metals, its reflectance near 633 nm missed the measured one by 4 percentage points in the median, but by 19 to 28 in copper, TiN and AuAl₂, and in an earlier test by 38 in VN."}, "notes": ["The spectrum is that of independent particles, without local fields or spin–orbit coupling. The free electrons' damping isn't calculated, but taken as 0.1 eV. The transitions between bands are smeared by 0.1 eV, and their lifetimes, which would smooth peaks and dips, are left out.", "A reflectance is a flat surface's at normal incidence, and the colour is that of its mirror reflection in daylight. They and ε are means over polarisations. The film is free-standing and has that mean ε, and the sunlight is AM1.5G. The sphere is far smaller than the wavelength, and a value for a range is a mean over photon energy.", "These are the figures of the magnetic order that is given, and can change much with that order. The plasma energy and colour can be far off if the moments are false.", "The lowest plasmon is taken as the first energy at which ε₁ rises through zero with an ε₂ under 2, or under 5 if that zero is sharp. The strongest peak of energy loss can lie far higher. Over 8 eV ε₁ often grazes zero, so the plasmon can be many eV wide, and another zero could have counted. Its energy hasn't been tested against measurement.", "The remaining notes are on the crystal's structure and ground state.", "r²SCAN can give a metal moments that are too large, or that the real one lacks, and can choose the wrong order."], "values": {"unscreened_plasma_energy_of_free_electrons_eV": 3.17, "least_unscreened_plasma_energy_over_polarisations_eV": 2.1, "polarisation_of_plasmon_and_onset": "across c", "lowest_plasmon_eV": 14.48, "interband_onset_eV": null, "reflectance_percent": {"450 nm": 51, "550 nm": 51, "633 nm": 55, "650 nm": 56}, "permittivity_at_633_nm": {"ε1": 0.58, "ε2": 21}, "interband_ε2": {"0.5 eV": 50, "0.75 eV": 30, "1 eV": 30, "1.25 eV": 30, "1.5 eV": 27, "2 eV": 21, "3 eV": 13, "5 eV": 8.2}, "colour_CIELAB": {"L*": 77, "a*": 3, "b*": 2, "C*": 3}, "sunlight_absorbed_by_an_opaque_piece_percent": 45, "daylight_through_a_10_nm_film_percent": 24, "width_of_hyperbolic_range_eV": 0.0, "absorption_of_a_small_sphere_in_water_um2_per_um3": {"400 to 700 nm": 15, "700 to 1350 nm": 4.6}, "mean_interband_ε2_from_800_to_2500_nm": 31}, "structure": {"cell": {"a": 3.793, "c": 4.023}, "sites": [["Fe", "2e", 0, 0.5, 0.5], ["Ru", "1a", 0, 0, 0], ["Zn", "1c", 0.5, 0.5, 0], ["N", "1b", 0, 0, 0.5]], "relaxed_in": "r²SCAN", "starting_structure": "a calculated one from the Alexandria database"}, "ground_state": {"method": "r²SCAN", "program": "dft", "energy_above_hull_meV_per_atom": 86, "magnetic_order": "antiferromagnetic"}, "notes_on_the_results": {"notes": ["The free electrons' plasma energy is 3.17 eV (3.6 across c and 2.1 along c). The plasmon is given for light polarised across c, where the crystal conducts best. That polarisation's ε₁ first rises through zero at 0.91 eV, but with an ε₂ of 21 that is too damped to count as a plasmon. The lowest zero that is sharp, or has little loss, is the plasmon at 14.48 eV.", "For light polarised across c, the ε₂ of the transitions between bands is already over 1 at 0.3 eV, the lowest energy that is looked at, so no onset is given. A clear window, in which it stays under 1 just above the plasmon, is looked for only where the plasmon lies under 5 eV.", "At 633 nm, by axis, ε is 4.4 + 22i across c and −7.1 + 20i along c. Depending on the polarisation, it reflects 52% across c and 61% along c, a contrast of 9 points.", "The absorption of a small sphere of it in water has no strong, clear peak between 0.5 and 5 eV, but rises to 61 μm² per μm³ by 5 eV. The sphere's plasmon needs ε₁ near −3.5 and a small ε₂.", "From 1.28 eV to 2.28 eV, ε₁ is negative for one polarisation and positive for another, and that is the widest of several such stretches. But to count as hyperbolic it has to be larger in size than ε₂ in both, and no such range is 0.05 eV wide. Within that stretch it comes nearest at 1.74 eV, where ε is 6.7 + 24i across c and −7.7 + 28i along c."]}, "run_times": {"this_property": ["r²SCAN single point with independent-particle optics (10 atoms, 768 k-points, 192-point k-mesh for the optics, 135 bands, k·p interpolation between the k-points, spin-polarised): 2.8 min on 4 vCPUs (AMD EPYC)."]}}